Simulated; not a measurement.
{"formula": "Mg4P6N12S", "space_group": "I-43m", "property": "vacancy", "of": {"defect": "S vacancy", "charge": 0}, "method": {"name": "r²SCAN supercell, relaxed in a fixed cell", "program": "dft", "known_error": "In 25 pure metals the vacancy's energy was 0.3 eV from the measured one on average and up to 1.1 eV off, and five vacancies other than O's in compounds with a gap were 0.2 to 1.1 eV too low; no alloy or metallic compound was checked, and of magnetic compounds only two oxides, whose O vacancies were 0.3 and 0.9 eV too high."}, "notes": ["It is in a supercell of 92 atoms that repeats every 11.7 Å.", "In the compound the chemical potential of S is at most its element's, and wherever it is lower, the vacancy costs less by as much.", "Only the neutral defect was calculated, though in a crystal with a gap a charged one may cost less.", "The remaining notes are on the crystal's structure and ground state.", "The gap in r²SCAN is typically 20 to 30% too narrow, by our tests."], "values": {"formation_energy_with_its_atom_put_in_its_element_eV": 5.17, "the_same_with_no_atom_moved_eV": 5.3, "element_as": "orthorhombic S₈ (space group Fddd)", "change_of_net_moment_muB": 0.0}, "structure": {"cell": {"a": 8.285}, "sites": [["Mg", "8c", 0.1713, 0.1713, 0.1713], ["P", "12d", 0.25, 0.5, 0], ["N", "24g", 0.1428, 0.1428, 0.4173], ["S", "2a", 0, 0, 0]], "relaxed_in": "r²SCAN", "starting_structure": "a measured one from the Crystallography Open Database"}, "ground_state": {"method": "r²SCAN", "program": "dft", "energy_above_hull_meV_per_atom": 0, "magnetic_order": "none"}, "notes_on_the_results": {"notes": ["Relaxing moves the nearest atoms: 4 Mg by 0.11 Å inwards.", "The crystal's gap in r²SCAN is 5.52 eV, and the vacancy leaves 2.0 electrons in it, about 1.7 eV above the valence band, and 6.0 empty states in it, about 5.0 eV above the valence band.", "A learned potential (PET-OMat) gave DFT its first guess, and found no other low minimum by pushing the atoms around this vacancy."]}, "run_times": {"this_property": ["The learned potential PET-OMat, relaxations of a supercell with a vacancy (91 atoms, 1 defect position): 1.8 min on 16 vCPUs (AMD EPYC).", "r²SCAN relaxation in a fixed cell, 2 runs (2×2×2 k-mesh): 12 s (91 atoms, 4 steps) and 16 s (92 atoms, 5 steps) on 16 vCPUs (AMD EPYC).", "r²SCAN single point, 3 runs (91 atoms): from 9 s to 16 s (both of those: 2×2×2 k-mesh, spin-polarised) on 16 vCPUs (AMD EPYC), summing to 37 s.", "r²SCAN single point, 2 runs: 10 s (23 atoms, 4×4×4 k-mesh) and 24 s (91 atoms, 2×2×2 k-mesh) on 4 vCPUs (AMD EPYC).", "r²SCAN single point (23 atoms, 32 k-points): 11 s on 4 vCPUs (AMD EPYC).", "Together these used 49 vCPU-minutes.", "Its runs, timed or not, include those on the perfect crystal, but not any shared ones behind its element's energy."]}}